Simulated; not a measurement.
{"formula": "ZnBeSi2O6", "space_group": "Ibam", "property": "spin–orbit splittings at the band edges", "method": {"name": "r²SCAN with spin–orbit coupling", "program": "dft", "known_error": "In our tests on 11 semiconductors with no atom heavier than tellurium, r²SCAN's split-off energies were typically 5% under the measured ones (in Carrier and Wei, arXiv:cond-mat/0403409), while its gaps are usually too narrow, and its spin splittings have had only one test against measurement (Sakano et al., arXiv:1205.3005)."}, "notes": ["The bands, and so the gap, were made self-consistent with spin–orbit coupling, with no atom moved.", "The crystal has an inversion, which with time reversal keeps every level twofold, so no band's spins are split.", "Coordinates of k are in the reciprocal axes of the conventional cell.", "The remaining notes are on the crystal's structure and ground state.", "The gap in r²SCAN is typically 20 to 30% too narrow, by our tests."], "structure": {"cell": {"a": 5.156, "b": 10.642, "c": 8.902}, "sites": [["Zn", "4a", 0, 0, 0.25], ["Be", "4b", 0.5, 0, 0.25], ["Si", "8j", 0.2329, 0.3349, 0], ["O", "8j", 0.0262, 0.2209, 0], ["O", "16k", 0.2058, 0.4189, 0.1504]], "relaxed_in": "r²SCAN", "starting_structure": "a calculated one from the Alexandria database"}, "values": {"r²SCAN_gap_without_the_coupling_eV": 4.67, "r²SCAN_gap_with_the_coupling_eV": 4.66, "valence_top_at": "near k = (0.53, 0, 0)", "conduction_bottom_at": "Γ", "valence_spin_splitting_meV": 0, "valence_spin_splitting_coefficient_α_eV_Å": 0, "conduction_spin_splitting_meV": 0, "conduction_spin_splitting_coefficient_α_eV_Å": 0}, "ground_state": {"method": "r²SCAN", "program": "dft", "energy_above_hull_meV_per_atom": 22, "magnetic_order": "none"}, "notes_on_the_results": {"notes": ["Without the coupling, neither edge is a threefold level that lies clear of the other bands, so no split-off energy is given."]}, "run_times": {"this_property": ["r²SCAN+SOC single point with band energies (20 atoms, 45 k-points, with a search for the band edges over many further k-points): 18 s on 16 vCPUs (Intel Xeon)."]}}